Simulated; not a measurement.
{"formula": "IrPtAg", "space_group": "P4/nmm", "property": "relaxed structure and formation energy", "method": {"name": "r²SCAN", "program": "dft", "known_error": "On alloys and other crystals with few anions or none in our tests, it missed measured formation enthalpies by 0.05 eV per atom and volumes by 1.5% on average. Its competing phases and elements may have used any of our builds. Put on one zero, their energies agreed within 0.13 meV per atom in nine of ten, but about one magnetic run in fifty ended in another state."}, "notes": ["A learned potential took the relaxation's first steps, and DFT finished it. No distortion of lower symmetry was looked for, except any that an order of spins or orbitals brings, so the crystal may be unstable against one.", "The values with spin–orbit coupling rest on a further run, with no atom moved. All the others leave it out.", "The hull is built from a list of measured and predicted phases of these elements, in the same method. Most of those were relaxed by a learned potential and then loosely by DFT, which in a few left the potential's cell as it was.", "In our tests the cohesive energies of 22 transition metals missed by 0.4 eV per atom on average, and a compound carries its elements' errors in proportion.", "The states at the Fermi level are averaged over about 0.1 eV.", "The formation energy is relative to fcc Ir, fcc Pt and fcc Ag.", "Our list of phases has no other structure of this formula, so none was compared."], "structure": {"origin_choice": 2, "cell": {"a": 2.766, "c": 12.12}, "sites": [["Ir", "2c", 0.25, 0.25, 0.0743], ["Pt", "2c", 0.25, 0.25, 0.7653], ["Ag", "2c", 0.25, 0.25, 0.4105]], "relaxed_in": "r²SCAN", "before_relaxation": {"source": "a calculated one from the Alexandria database", "space_group": "P4/nmm", "origin_choice": 2, "cell": {"a": 2.786, "c": 12.263}, "sites": [["Ir", "2c", 0.25, 0.25, 0.0742], ["Pt", "2c", 0.25, 0.25, 0.7662], ["Ag", "2c", 0.25, 0.25, 0.4098]]}}, "values": {"formation_energy_eV_per_atom": 0.003, "energy_above_hull_meV_per_atom": 57, "cohesive_energy_eV_per_atom": 5.22, "band_gap_eV": 0.0, "states_at_fermi_level_per_eV_per_atom": 0.61, "unenhanced_sommerfeld_coefficient_mJ_per_K2_per_mol_of_atoms": 1.43, "density_g_per_cm3": 17.74, "volume_Å3_per_atom": 15.45, "magnetic_order": "none", "formation_energy_with_spin_orbit_eV_per_atom": 0.006, "band_gap_with_spin_orbit_eV": 0.0, "states_at_fermi_level_with_spin_orbit_per_eV_per_atom": 0.58, "dimensions_of_bonding": 3, "is_polar": false, "nearest_neighbours_Å": {"Ir–Ir": 2.66, "Ir–Pt": 2.76, "Ag–Ag": 2.77}, "neighbours": {"Ir": "8 Ir (4 at 2.66 and 4 at 2.77 Å) and 4 Pt at 2.76 Å [cuboctahedron]", "Pt": "4 Ir at 2.76 Å, 4 Pt at 2.77 Å and 4 Ag at 2.89 Å [cuboctahedron]", "Ag": "8 Ag (4 at 2.77 and 4 at 2.92 Å) and 4 Pt at 2.89 Å [cuboctahedron]"}, "lowest_mixture_of_other_formulas": [{"formula": "PtAg", "space_group": "R-3m", "share_of_atoms": 0.667, "formation_energy_eV_per_atom": -0.082, "structure_is_from": "the Materials Project"}, {"formula": "Ir", "share_of_atoms": 0.333}], "energy_above_that_mixture_meV_per_atom": 57}, "notes_on_the_results": {"notes": ["No lower state came from starting with parallel or opposed spins."]}, "run_times": {"relaxation_and_ground_state": ["The learned potential PET-MAD, first guess at the structure, which DFT may not use (6 atoms): 17 s on 4 vCPUs (AMD EPYC).", "r²SCAN single point, 11 runs: from 8 s (6 atoms, 98 k-points, spin-polarised) to 28 s (12 atoms, 196 k-points, spin-polarised, light settings) on 4 vCPUs (AMD EPYC), summing to 2.4 min.", "r²SCAN single point (12 atoms, 200 k-points, spin-polarised, light settings): 15 s on 16 vCPUs (AMD EPYC).", "r²SCAN relaxation (6 atoms, 507 k-points, 5 steps): 13 s on 4 vCPUs (AMD EPYC).", "r²SCAN single point with band energies (6 atoms, 484 k-points, bands at 241 k-points): 23 s on 4 vCPUs (AMD EPYC).", "r²SCAN single point with density of states (6 atoms, 363 k-points, 2,904-point k-mesh for the density of states): 15 s on 4 vCPUs (AMD EPYC).", "r²SCAN+SOC single point with density of states (6 atoms, 363 k-points, 2,904-point k-mesh for the density of states): 19 s on 16 vCPUs (AMD EPYC).", "Together these used 23 vCPU-minutes."]}}